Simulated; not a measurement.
{"formula": "Dy2ZrS5", "space_group": "Pnma", "property": "band gap", "method": {"name": "HSE06, without phonons or spin–orbit coupling", "program": "our DFT code", "known_error": "In our tests on six semiconductors with 4f electrons in the core, HSE06's gap was narrower than the measured one, mostly an edge of absorption, by 0.35 eV on average and by up to 0.6."}, "notes": ["Real 4f levels can lie within the gap, and absorb light below it.", "The remaining notes are on the crystal's structure and ground state.", "Dy is calculated as trivalent, with its 4f electrons held in the core, so their moment and levels are left out. Its PAW file is pslibrary's, regenerated with an added f projector that was set by agreement with VASP."], "values": {"band_gap_eV": 2.01, "gap_type": "direct", "valence_top_at": "Γ", "conduction_bottom_at": "Γ", "least_direct_gap_eV": 2.01}, "structure": {"cell": {"a": 11.579, "b": 7.734, "c": 7.252}, "sites": [["Dy", "8d", 0.1791, 0.0026, 0.0203], ["Zr", "4c", 0.494, 0.25, 0.0777], ["S", "4c", 0.2083, 0.25, 0.3081], ["S", "4c", 0.3182, 0.25, 0.8303], ["S", "4c", 0.4971, 0.25, 0.4496], ["S", "8d", 0.0952, 0.0368, 0.66]], "relaxed_in": "r²SCAN", "starting_structure": "a calculated one from the Materials Project"}, "ground_state": {"method": "r²SCAN", "program": "our DFT code", "energy_above_hull_meV_per_atom": 0, "band_gap_eV": 1.53, "magnetic_order_without_4f_moments": "none"}, "run_times": {"this_property": ["Our DFT code, HSE06 single point with band energies (32 atoms, 18 k-points, bands at 4 k-points): 6.2 min on 32 vCPUs (AMD EPYC)."]}}